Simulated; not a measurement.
{"formula": "Bi2PdIrO8", "space_group": "P2/m", "property": "electric field gradients and quadrupole couplings", "method": {"name": "r²SCAN", "program": "dft", "known_error": "These runs use the DFT code's usual PAW data, as the ground state did."}, "notes": ["Spin–orbit coupling is left out, which can move the gradients at and beside Bi and Ir. In our tests it moved some heavy elements' by next to nothing, and Bi's in Bi₂Se₃ by over half.", "The gradients are those of the magnetic state, whose order, uneven filling of the orbitals or slight distortion can give a site a gradient or an asymmetry that the structure's symmetry forbids. Where it makes a site's atoms differ, the largest is given. An NQR line leaves out the hyperfine field of that order, which would split it.", "The gradient at Ir depends on how its open d shell is filled, which spin–orbit coupling, left out here, can change. In our tests on four salts of Fe with nearly degenerate d orbitals, the splittings were mostly 1.6 to 3 times too large.", "The remaining notes are on the crystal's structure and ground state.", "Without a U, r²SCAN can turn an insulating oxide or halide with moments into a metal.", "The magnetic orders were compared without spin–orbit coupling, which is strong on Ir, and can change which is lowest.", "r²SCAN can give a metal moments that are too large, or that the real one lacks, and can choose the wrong order."], "caution": "Some of these results are doubtful; see the notes after them.", "structure": {"cell": {"a": 4.852, "b": 6.651, "c": 4.885, "beta": 90.67}, "sites": [["Bi", "2i", 0, 0.2473, 0], ["Pd", "1g", 0.5, 0, 0.5], ["Ir", "1h", 0.5, 0.5, 0.5], ["O", "2m", 0.2145, 0, 0.201], ["O", "2n", 0.2343, 0.5, 0.2135], ["O", "4o", 0.3179, 0.2575, 0.6647]], "relaxed_in": "r²SCAN", "starting_structure": "a calculated one from the Alexandria database"}, "values": {"sites": {"Bi": {"Vzz_1e21_V_per_m2": -8.43, "asymmetry": 0.16, "Vzz_axis": "along b", "isotope": "209Bi", "quadrupole_coupling_size_MHz": 86.0, "highest_NQR_line_MHz": 14.3}, "Pd": {"Vzz_1e21_V_per_m2": null}, "Ir": {"Vzz_1e21_V_per_m2": 10.7, "asymmetry": 0.41, "isotope": "191Ir", "quadrupole_coupling_size_MHz": 211, "highest_NQR_line_MHz": 108}, "O1": {"Vzz_1e21_V_per_m2": -12.9, "asymmetry": 0.48, "isotope": "17O", "quadrupole_coupling_size_MHz": 7.97, "highest_NQR_line_MHz": 2.3}, "O2": {"Vzz_1e21_V_per_m2": -8.07, "asymmetry": 0.43, "isotope": "17O", "quadrupole_coupling_size_MHz": 5.0, "highest_NQR_line_MHz": 1.45}, "O3": {"Vzz_1e21_V_per_m2": -13.1, "asymmetry": 0.26, "isotope": "17O", "quadrupole_coupling_size_MHz": 8.12, "highest_NQR_line_MHz": 2.4}}}, "ground_state": {"method": "r²SCAN", "program": "dft", "energy_above_hull_meV_per_atom": 118, "magnetic_order": "antiferromagnetic"}, "notes_on_the_results": {"notes": ["The gradients are for atoms at rest. Vzz is the tensor's principal value of largest size. A coupling is the size of eQVzz/h, for the isotope's tabulated quadrupole moment Q (Stone, IAEA, INDC(NDS)-0833, 2021, and for Bi arXiv:2503.19488). A site's number counts its element's sites in the structure's order.", "In 10²¹ V/m², Vzz comes out as −7.16 (asymmetry 0.99) at Pd. That isn't given as a value, since it's what is left of large parts that cancel, on which our codes have disagreed.", "By Löwdin's projections in the DFT code, Bi's p orbital along the axis of Vzz holds 0.53 electrons, and the two across it 0.53 each on average. These counts move charge from anions to cations, so they compare only between sites with like neighbours, and to about 0.03 electron. In our tests an imbalance of under 0.2 electron followed the gradient poorly.", "The gradient at Ir is less sure than the known error says.", "At Ir, O1, O2 and O3, a coarser mesh of k-points may change the gradient by up to a quarter, or by 0.04 × 10²¹ V/m² where it is small.", "Where the asymmetry is near 1, Vzz's sign and axis say little."]}, "run_times": {"this_property": ["r²SCAN single point with electric field gradients (24 atoms, 600 k-points, spin-polarised): 3.6 min on 16 vCPUs (Intel Xeon).", "r²SCAN single point with electric field gradients on a coarser k-mesh as a check (24 atoms, 288 k-points, spin-polarised): 2.1 min on 16 vCPUs (Intel Xeon).", "r²SCAN single point (24 atoms, 288 k-points, spin-polarised): 2.3 min on 16 vCPUs (Intel Xeon).", "Together these used 2.2 vCPU-hours."]}}